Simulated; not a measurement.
{"formula": "La8PtAu2", "space_group": "C2/m", "property": "relaxed structure and formation energy", "method": {"name": "r²SCAN", "program": "dft", "known_error": "On alloys and other crystals with few anions or none in our tests, it missed measured formation enthalpies by 0.05 eV per atom and volumes by 1.5% on average. Its competing phases and elements may have used any of our builds. Put on one zero, their energies agreed within 0.13 meV per atom in nine of ten, but about one magnetic run in fifty ended in another state."}, "notes": ["A learned potential took the relaxation's first steps, and DFT finished it. No distortion of lower symmetry was looked for, except any that an order of spins or orbitals brings, so the crystal may be unstable against one.", "The values with spin–orbit coupling rest on a further run, with no atom moved. All the others leave it out.", "The hull is built from a list of measured and predicted phases of these elements, in the same method. Most of those were relaxed by a learned potential and then loosely by DFT, which in a few left the potential's cell as it was.", "In our tests the cohesive energies of 22 transition metals missed by 0.4 eV per atom on average, and a compound carries its elements' errors in proportion.", "The states at the Fermi level are averaged over about 0.1 eV.", "A label such as La1 counts that element's sites, in the structure's order.", "The formation energy is relative to double hcp La, fcc Pt and fcc Au.", "Our list of phases has no other structure of this formula, so none was compared."], "values": {"formation_energy_eV_per_atom": -0.562, "energy_above_hull_meV_per_atom": 38, "cohesive_energy_eV_per_atom": 4.56, "band_gap_eV": 0.0, "states_at_fermi_level_per_eV_per_atom": 0.82, "unenhanced_sommerfeld_coefficient_mJ_per_K2_per_mol_of_atoms": 1.94, "density_g_per_cm3": 8.32, "volume_Å3_per_atom": 30.87, "magnetic_order": "none", "formation_energy_with_spin_orbit_eV_per_atom": -0.57, "band_gap_with_spin_orbit_eV": 0.0, "states_at_fermi_level_with_spin_orbit_per_eV_per_atom": 0.84, "dimensions_of_bonding": 3, "is_polar": false, "nearest_neighbours_Å": {"La–Au": 3.01, "La–Pt": 3.09}, "neighbours": {"La1": "1 Pt at 3.16 Å, 2 Au at 3.36 Å and 10 La at 3.52 to 4.03 Å", "La2": "3 Au (1 at 3.01 and 2 at 3.25 Å), 1 Pt at 3.25 Å and 9 La at 3.45 to 4.12 Å", "La3": "3 Au (1 at 3.06 and 2 at 3.78 Å) and 7 La at 3.45 to 3.78 Å", "La4": "1 Au at 3.01 Å, 2 Pt at 3.09 Å and 9 La at 3.24 to 4.15 Å", "Pt": "8 La (4 at 3.09, 2 at 3.16 and 2 at 3.25 Å) [cube]", "Au": "9 La (7 at 3.01 to 3.36 and 2 at 3.78 Å)"}, "lowest_mixture_of_other_formulas": [{"formula": "La2Au", "space_group": "Pnma", "share_of_atoms": 0.545, "formation_energy_eV_per_atom": -0.632, "structure_is_from": "the Materials Project"}, {"formula": "La7Pt3", "space_group": "P6_3mc", "share_of_atoms": 0.303, "formation_energy_eV_per_atom": -0.844, "structure_is_from": "the Materials Project"}, {"formula": "La", "share_of_atoms": 0.151}], "energy_above_that_mixture_meV_per_atom": 38}, "structure": {"cell": {"a": 19.336, "b": 5.26, "c": 7.059, "beta": 108.97}, "sites": [["La", "4i", 0.0899, 0, 0.4623], ["La", "4i", 0.1696, 0, 0.0126], ["La", "4i", 0.2966, 0, 0.6525], ["La", "4i", 0.4777, 0, 0.2022], ["Pt", "2a", 0, 0, 0], ["Au", "4i", 0.3296, 0, 0.2562]], "relaxed_in": "r²SCAN", "before_relaxation": {"source": "a calculated one from the Alexandria database", "space_group": "C2/m", "cell": {"a": 19.204, "b": 5.299, "c": 7.048, "beta": 109.1}, "sites": [["La", "4i", 0.09, 0, 0.4632], ["La", "4i", 0.1683, 0, 0.0112], ["La", "4i", 0.2971, 0, 0.6587], ["La", "4i", 0.4793, 0, 0.2065], ["Pt", "2a", 0, 0, 0], ["Au", "4i", 0.33, 0, 0.26]]}}, "notes_on_the_results": {"notes": ["No lower state came from starting with parallel or opposed spins."]}, "run_times": {"relaxation_and_ground_state": ["The learned potential PET-MAD, first guess at the structure, which DFT may not use (11 atoms): 17 s on 4 vCPUs (AMD EPYC).", "r²SCAN single point, 2 runs (11 atoms): 26 s (120 k-points, light settings) and 41 s (36 k-points, spin-polarised) on 4 vCPUs (AMD EPYC).", "r²SCAN single point, 19 runs (11 atoms): from 16 s to 34 s (both of those: 120 k-points, spin-polarised, light settings) on 16 vCPUs (AMD EPYC), summing to 7.1 min.", "r²SCAN relaxation (11 atoms, 120 k-points, 9 steps): 39 s on 16 vCPUs (AMD EPYC).", "r²SCAN single point with band energies (11 atoms, 144 k-points, bands at 180 k-points): 32 s on 16 vCPUs (AMD EPYC).", "r²SCAN single point with density of states (11 atoms, 72 k-points, 576-point k-mesh for the density of states): 16 s on 16 vCPUs (AMD EPYC).", "r²SCAN+SOC single point with density of states (11 atoms, 72 k-points, 576-point k-mesh for the density of states): 90 s on 16 vCPUs (AMD EPYC).", "Together these used 2.8 vCPU-hours."]}}